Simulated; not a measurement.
{"film": "amorphous In–Ga–Zn oxide (In:Ga:Zn = 4:1:1)", "defect": "an oxygen vacancy", "method": "Plane-wave PAW DFT in VASP 6.6.1, with the potentials In_d, Ga_d_GW, Zn, O and H, at 450 eV, in a periodic amorphous cell of about 72 metal atoms, made self-consistent at the one k-point (¼, ¼, ¼). Each run begins with a rough one in PBEsol, which in a charged cell gives a BRMIX warning, as it starts from neutral atoms. Every run is a single point at a structure that r²SCAN relaxed in our DFT code, in a cell that a learned potential had quenched. A defect's structure is a minimum from a search about one site. It needn't be the lowest there, nor its charge the stable one. The cell has one defect for about 100 O, and a uniform background cancels any charge. Its O are matched to the perfect film's by the least movement, which also names any vacant site, and a distance from the defect is from the nearest of that site and its H. The O K edge is the absorption of X-rays by one O's 1s electron, in the dipole approximation, as the mean of three polarisations. The cell is made self-consistent, without spin, with a whole 1s electron or half of one taken from that O and from the cell, in the meta-GGA r²SCAN or LAK. With that density held, the empty levels are found at four special k-points. A line's energy is its level, plus the cost in total energy of the whole hole in the same functional, plus one constant for each method, which puts crystalline ZnO's highest peak at 537.6 eV, the median of seven published spectra, which span 1.1 eV. Lines are Gaussians, 1 eV wide at half height, and there are no vibrations or excitations of a second electron. Everything is for 528 to 548 eV. The edge is where the cross-section first reaches 0.25 Mb, the mean energy is weighted by it, and a peak is a maximum that stands out by 3% of the highest. An initial-state shift is the depth of r²SCAN's 1s level with no hole, less the mean in the perfect cell. For that, the levels of the half of the atoms that lie furthest from the defect are aligned with the perfect cell's. The O is the hydroxyl's, or at a vacancy the one within 4 Å whose level the vacancy changes most, up or down. It's compared with the O at the same site of the perfect film. A film's spectrum would be the mean over all its O. In, Ga and Zn count as bonded to O within 2.65, 2.35 and 2.5 Å, and to H within 2.45, 2.2 and 2.25, and H to O within 1.3.", "film's_making": "The film is modelled by 7 cubic, periodic and stoichiometric cells of 174 atoms, with no surface and no hydrogen of their own. A learned potential cooled each from a melt, at 10 K/ps from 1,900 to 700 K, at no pressure. 1 more of this film's cells was dropped for beginning to crystallise. r²SCAN relaxed the cells to zero pressure, though a cube keeps a shear stress of about 1 GPa, and aged them: it put a vacancy (neutral, and +2) or a proton at each O, or a hydride beside each metal atom, relaxed, undid that and relaxed again, and kept any form that was over 0.04 eV lower with no O–O or metal–metal bond. A wider search can still find lower ones. A sputtered or ALD film isn't made so, and its structure may differ.", "known_errors": "At three sites in r²SCAN with a whole hole, a 3×3×3 mesh in place of the four k-points changed the cross-section by 1% on average, and moved the edge and peaks by at most 0.1 eV, though a faint peak can come or go. No larger cell was tried, and no second code has repeated a spectrum.", "lab_check": "Six measured peaks of crystalline β-Ga₂O₃, In₂O₃ and Mg(OH)₂ were compared with our nearest ones. On the scale that we had fixed beforehand, from the highest peaks of ZnO and MgO, r²SCAN's with a whole hole were 1.0 eV off on average, or 30% of the peaks' spacing, which misses our bar of 15%. That matched different peaks of MgO, so after seeing the spectra we set the scale here on ZnO alone. On it the miss is 0.5 eV (15%) with a whole hole in either functional, which is no fresh test. Half a hole does as well on the oxides, but gives no separate first peak in the hydroxide. The heights weren't checked, and we found no measured spectrum of a film like these or of a defect.", "series": "O K edges: oxygen vacancies in amorphous In–Ga–Zn oxide (In:Ga:Zn = 4:1:1)", "cell": {"name": "cell 6, site 170", "atoms_with_no_defect": "In48 Ga12 Zn12 O102", "side_Å": 13.17, "film's_density_g/cm³": 6.37}, "charge": "0", "metals_about_the_vacant_site_in_the_perfect_film": "In3", "atoms_within_4_Å_of_the_defect_or_described_below,_by_their_numbers_in_this_cell,_xyz_in_Å": "the vacant site: 0.00 0.00 0.00; In 40: 0.50 1.16 1.19; In 2: 1.11 -1.64 0.71; In 45: -2.09 0.64 -1.26; O 147: -1.69 1.94 0.46; O 127: -0.85 -0.54 -2.50; O 119: -0.93 -2.15 1.78; O 110: 2.33 0.03 1.89; O 89: -2.97 -0.68 0.18; O 92: -0.62 0.75 2.89; O 111: -0.71 2.23 -2.01; In 25: -2.13 -0.52 2.20; In 28: 0.67 0.72 -2.98; O 155: 2.20 -2.07 -1.05; O 134: 0.89 3.12 0.45; O 122: 2.44 0.94 -1.99; Zn 71: 2.31 2.40 -0.84; Ga 53: -0.68 3.50 -0.60; O 164: 0.08 -3.75 -0.17", "about_this_form": ["In r²SCAN this form's highest filled level lies over the conduction edge or within 0.3 eV of it, so in a larger cell the band may take its electrons."], "O": "atom 127", "is": "the most changed O within 4 Å", "neighbours_(and_how_many_O_each_metal_has)": "In at 2.03 Å (5 O), In at 2.12 Å (5 O), In at 2.17 Å (5 O)", "from_the_defect_Å": 2.7, "in_the_perfect_film": "In at 2.00 Å (5 O), In at 2.12 Å (5 O), In at 2.15 Å (6 O)", "moved_from_there_Å": 0.23, "initial-state_shift_in_r²SCAN_eV": -0.35, "of_which_the_change_from_the_perfect_film_eV": 0.46, "absorption_in_the_perfect_film": {"cross-section_in_Mb_at_every_0.5_eV_from_528_eV": {"r²SCAN, whole hole": "0.00 0.00 0.00 0.02 0.05 0.13 0.28 0.45 0.66 0.78 0.78 0.73 0.61 0.53 0.55 0.61 0.61 0.56 0.56 0.66 0.83 0.86 0.74 0.60 0.53 0.46 0.40 0.36 0.37 0.33 0.30 0.34 0.37 0.40 0.45 0.50 0.50 0.46 0.39 0.38 0.38", "r²SCAN, half a hole": "0.00 0.00 0.01 0.03 0.07 0.15 0.26 0.44 0.65 0.81 0.91 0.84 0.71 0.65 0.65 0.68 0.64 0.58 0.60 0.77 0.98 1.02 0.91 0.80 0.74 0.63 0.53 0.49 0.41 0.35 0.36 0.39 0.42 0.46 0.53 0.58 0.56 0.48 0.45 0.45 0.44", "LAK, whole hole": "0.00 0.00 0.00 0.02 0.06 0.15 0.29 0.46 0.65 0.74 0.75 0.73 0.64 0.56 0.55 0.60 0.59 0.53 0.53 0.63 0.79 0.80 0.68 0.56 0.51 0.46 0.40 0.37 0.37 0.33 0.31 0.34 0.38 0.41 0.46 0.49 0.48 0.43 0.38 0.37 0.37"}, "peaks_in_eV_(and_Mb)": {"r²SCAN, whole hole": "532.7 (0.79), 535.7 (0.63), 538.3 (0.87), 545.7 (0.51)", "r²SCAN, half a hole": "533.0 (0.91), 535.5 (0.68), 538.3 (1.03), 545.7 (0.59)", "LAK, whole hole": "533.1 (0.75), 535.7 (0.61), 538.2 (0.82), 545.6 (0.49)"}, "edge_eV": {"r²SCAN, whole hole": 530.92, "r²SCAN, half a hole": 530.95, "LAK, whole hole": 530.87}, "mean_energy_eV": {"r²SCAN, whole hole": 538.53, "r²SCAN, half a hole": 538.64, "LAK, whole hole": 538.49}}, "absorption_with_the_defect": {"cross-section_in_Mb_at_every_0.5_eV_from_528_eV": {"r²SCAN, whole hole": "0.00 0.00 0.00 0.00 0.04 0.13 0.28 0.48 0.75 0.91 0.88 0.78 0.60 0.48 0.50 0.63 0.72 0.64 0.61 0.69 0.75 0.70 0.62 0.54 0.45 0.38 0.33 0.29 0.29 0.32 0.32 0.34 0.38 0.42 0.46 0.48 0.47 0.45 0.41 0.39 0.39", "r²SCAN, half a hole": "0.00 0.00 0.00 0.03 0.08 0.16 0.30 0.49 0.73 0.93 1.05 0.93 0.70 0.61 0.66 0.77 0.74 0.64 0.68 0.86 0.98 0.91 0.80 0.67 0.57 0.49 0.41 0.37 0.37 0.35 0.36 0.40 0.43 0.48 0.52 0.54 0.53 0.48 0.45 0.44 0.44", "LAK, whole hole": "0.00 0.00 0.00 0.01 0.04 0.15 0.29 0.49 0.74 0.87 0.85 0.77 0.62 0.51 0.52 0.63 0.69 0.60 0.58 0.65 0.69 0.66 0.59 0.51 0.43 0.37 0.33 0.29 0.29 0.31 0.32 0.34 0.39 0.43 0.46 0.47 0.46 0.44 0.40 0.38 0.38"}, "peaks_in_eV_(and_Mb)": {"r²SCAN, whole hole": "532.6 (0.92), 536.0 (0.72), 538.0 (0.75), 545.6 (0.48)", "r²SCAN, half a hole": "533.0 (1.05), 535.6 (0.78), 538.0 (0.98), 545.6 (0.55)", "LAK, whole hole": "532.6 (0.87), 535.9 (0.70), 538.1 (0.70), 545.5 (0.47)"}, "edge_eV": {"r²SCAN, whole hole": 530.91, "r²SCAN, half a hole": 530.85, "LAK, whole hole": 530.87}, "mean_energy_eV": {"r²SCAN, whole hole": 538.35, "r²SCAN, half a hole": 538.38, "LAK, whole hole": 538.32}}, "change_from_the_perfect_film_eV": {"edge": {"r²SCAN, whole hole": -0.02, "r²SCAN, half a hole": -0.1, "LAK, whole hole": 0.0}, "mean energy": {"r²SCAN, whole hole": -0.18, "r²SCAN, half a hole": -0.27, "LAK, whole hole": -0.17}}, "run_times": ["r²SCAN ground state, with core levels and field gradients, in VASP, 2 runs (173 to 174 atoms): 541 to 996 s each on 16 vCPUs (AMD EPYC, Intel Xeon).", "r²SCAN single point with a core hole, and its absorption at that density, in VASP, 2 runs (173 to 174 atoms): 2,149 to 2,340 s each on 16 vCPUs (AMD EPYC, Intel Xeon).", "r²SCAN single point with half a core hole, and its absorption at that density, in VASP, 2 runs (173 to 174 atoms): 1,995 to 2,637 s each on 16 vCPUs (AMD EPYC, Intel Xeon).", "LAK single point with a core hole, and its absorption at that density, in VASP, 2 runs (173 to 174 atoms): 2,502 to 2,628 s each on 16 vCPUs (AMD EPYC).", "LAK ground state, with core levels and field gradients, in VASP, 2 runs (173 to 174 atoms): 721 to 790 s each on 16 vCPUs (Intel Xeon)."]}